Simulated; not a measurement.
{"formula": "SnGeSe2", "space_group": "P2_1/m", "property": "orbital make-up of the electronic states", "method": {"name": "r²SCAN+rVV10, with Löwdin's projections of the states", "program": "our DFT code", "known_error": "In our tests on 61 crystals, our DFT code and VASP agreed within 0.05 eV on a centre and 1 point on a share nine times in ten, but another choice of orbitals often changes a share by 10 to 60% of itself, and typically moves a centre by 0.1 eV, or by 0.3 for an early metal's d and 0.7 for a metal's p."}, "notes": ["Our DFT code projects the states on free atoms' orbitals, made orthogonal by Löwdin's method, and our own script averages over energy, so counts and shares are approximate.", "A shell's centre is the mean energy of the middle 80% of its filled states, over all its element's atoms, and its marks are the means around their 10% and 90% points. Its count includes its share of the bonds, so a formally empty shell has one too.", "Energies are from the Fermi level, and states are counted down to −17 eV. A shell may have gaps between its marks, so its centre is a mean and needn't be a level. Weight in a distant band can pull a mark far out, and the centre too.", "Densities of states are of both spins, and are converged to about 5%, except beside narrow peaks and in dips. Those at the Fermi level are averaged over about 0.1 eV, so beside a steep edge they take in its tail.", "The rest of the states lies in shells that aren't named, such as most elements' outer s, or in no orbital, as between the atoms.", "These states are calculated without spin–orbit coupling, which would split Se 4p and Sn 5p."], "caution": "The crystal's structure or ground state is in some doubt; see the notes after the results.", "structure": {"cell": {"a": 7.085, "b": 4.08, "c": 7.252, "beta": 109.1}, "sites": [["Sn", "2e", 0.2338, 0.25, -0.0106], ["Ge", "2e", 0.7264, 0.25, 0.4942], ["Se", "2e", 0.0023, 0.25, 0.2528], ["Se", "2e", 0.4904, 0.25, 0.7199]], "relaxed_in": "r²SCAN+rVV10", "starting_structure": "a calculated one from the Alexandria database"}, "values": {"filled_shells": {"Sn 5s": {"electrons_per_atom": 1.9, "centre_eV": -6.45, "lower_mark_eV": -9.7, "upper_mark_eV": -1.3}, "Sn 5p": {"electrons_per_atom": 1.8, "centre_eV": null, "lower_mark_eV": null, "upper_mark_eV": -1.8}, "Ge 4s": {"electrons_per_atom": 1.9, "centre_eV": -7.66, "lower_mark_eV": -10.9, "upper_mark_eV": -1.7}, "Ge 4p": {"electrons_per_atom": 1.9, "centre_eV": null, "lower_mark_eV": null, "upper_mark_eV": -1.7}, "Se 4p": {"electrons_per_atom": 4.4, "centre_eV": -3.79, "lower_mark_eV": -7.5, "upper_mark_eV": -1.5}}, "states_at_the_fermi_level_per_eV_per_atom": 0.002, "mean_states_per_eV_per_atom_in_ranges_from_the_fermi_level": {"−1.5 to 0 eV": 0.28, "−0.3 to 0 eV": 0.004, "0 to 0.3 eV": 0.018, "0 to 1.5 eV": 0.39}, "shares_at_the_fermi_level_percent": {"Ge 4p": 31, "Sn 5p": 28, "Se 4p": 15, "Sn 5s": 5, "Ge 4s": 4, "the rest": 18}, "states_at_the_fermi_level_per_eV_per_atom_of_its_element": {"Sn 5s": 0.0, "Sn 5p": 0.002, "Ge 4s": 0.0, "Ge 4p": 0.003, "Se 4p": 0.001}}, "ground_state": {"method": "r²SCAN+rVV10", "program": "our DFT code", "energy_above_hull_meV_per_atom": 68, "magnetic_order": "none"}, "notes_on_the_results": {"notes": ["Part of Sn 5p lies far down, among the s bands, which pull its lower mark down to −13.5 eV, and can pull its centre too, which comes out at −4.89 eV, so neither is given as a value.", "Part of Ge 4p lies far down, among the s bands, which pull its lower mark down to −12.9 eV, and can pull its centre too, which comes out at −4.82 eV, so neither is given as a value.", "Within 1.5 eV of the Fermi level the density of states, per eV and atom and averaged over about 0.1 eV, is highest (0.69) at +1.10 eV. Unaveraged, it is under 0.002, as in a gap or a very light band, from about −0.13 to +0.13 eV.", "The remaining notes are on the crystal's structure and ground state.", "Started from a learned potential's guess instead, DFT relaxes the crystal into another form, with space group P2_1/m and 24.98 Å³ per atom, which is 21 meV per atom lower.", "Another structure of this formula, one from the Materials Project in space group Pmc2_1, lies 47 meV per atom below the crystal.", "The ground state's bands, in r²SCAN+rVV10, touch or overlap only slightly, and that functional can close a real gap."]}, "run_times": {"this_property": ["Our DFT code, r²SCAN+rVV10 single point with density of states (8 atoms, 175 k-points, 1,600-point k-mesh for the density of states): 19 s on 16 vCPUs (AMD EPYC)."]}}